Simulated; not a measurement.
{"formula": "SrAs2O6", "space_group": "P6_3/mcm", "property": "band gap", "method": {"name": "HSE06, without phonons or spin–orbit coupling, but for the values that name the coupling", "program": "dft"}, "structure": {"cell": {"a": 4.868, "c": 10.926}, "sites": [["Sr", "2a", 0, 0, 0.25], ["As", "4d", "1/3", "2/3", 0], ["O", "12k", 0.3826, 0, 0.0949]], "relaxed_in": "r²SCAN", "starting_structure": "a calculated one from the Materials Project"}, "values": {"band_gap_eV": 5.57, "gap_type": "indirect", "valence_top_at": "K", "conduction_bottom_at": "Γ", "least_direct_gap_eV": 5.84, "least_direct_gap_at": "Γ", "band_gap_with_spin_orbit_eV": 5.57}, "ground_state": {"method": "r²SCAN", "program": "dft", "energy_above_hull_meV_per_atom": 0, "band_gap_eV": 4.39, "magnetic_order": "none"}, "notes_on_the_results": {"notes": ["Spin–orbit coupling doesn't change the gap in r²SCAN on this structure, and so is taken not to change HSE06's."], "on_the_method": {"known_error": "In our tests on crystals other than halides to which it gave 4 to 6 eV, HSE06 missed 14 measured band gaps by 0.4 eV on average, nearly always too narrow, and 28 edges of absorption by as much, either way."}}, "run_times": {"this_property": ["HSE06 single point with band energies (18 atoms, 32 k-points, bands at 2 k-points): 17 s on 16 vCPUs (AMD EPYC).", "r²SCAN+SOC single point with band energies (18 atoms, 75 k-points, with a search for the band edges over many further k-points): 11 s on 16 vCPUs (AMD EPYC).", "Together these used 7.5 vCPU-minutes.", "Of these, the runs added for a study of the band edges with spin–orbit coupling (methods run: r²SCAN+SOC) used 2.9 vCPU-minutes.", "A calculation may also rest on runs that weren't added for it."]}}